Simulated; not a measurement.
{"formula": "AgGa2AsSe2", "space_group": "I-4m2", "property": "point defect", "of": {"defect": "Se on As's site"}, "method": {"name": "HSE06 supercell at one k-point, with the atoms held where r²SCAN+rVV10 left them after a search in PBEsol, and corrected for its size", "program": "VASP 6.6.1, with our DFT code for the band gap and the permittivities, and pydefect 0.10.1 for the correction", "known_error": "This sort of defect wasn't checked systematically, but donors' levels deeper than 0.1 eV were 0.3 eV from measured ones on average, and anion vacancies' 0.5 eV."}, "notes": ["Charges from +1 to −1 were calculated, in a supercell of 54 atoms whose images lie 11.9 Å apart. There, at one mean-value k-point, away from Γ, VASP relaxed nine defect structures with PBEsol, and then, with r²SCAN+rVV10, the best at each charge that the defect held. A relaxation stops, often at its first step in the second functional, once it is predicted to gain under 4 meV more in the first or 8 meV in the second, and that gain is counted. One that runs out of steps may have up to 50 meV left. The size correction (after Kumagai and Oba) uses a static permittivity of 9.8 to 11.4 by axis, from our DFT code's perturbation theory with r²SCAN. That functional gives this crystal a direct gap of only 0.40 eV, so the permittivity is a rough one, from a coarse k-mesh that avoids the points of high symmetry.", "Only the nearest neighbours are listed, so longer bonds may be left out.", "A shallow level's depth isn't the hybrid's own, since the model takes its mass and permittivity from the study in r²SCAN.", "The remaining notes are on the crystal's structure and ground state.", "r²SCAN+rVV10 puts Cu's and Ag's filled d levels too high, so such a compound's gap is typically 0.6 to 1.1 eV too narrow, and can close."], "values": {"host_band_gap_eV": 0.92, "stable_charges": [1, 0], "transition_levels": [{"charges": "+1/0", "above_valence_band_eV": 0.9, "below_conduction_band_eV": 0.01, "kind": "shallow donor"}]}, "structure": {"cell": {"a": 3.963, "c": 18.236}, "sites": [["Ag", "2a", 0, 0, 0], ["Ga", "4e", 0, 0, 0.3273], ["As", "2c", 0, 0.5, 0.25], ["Se", "4f", 0, 0.5, 0.5946]], "relaxed_in": "r²SCAN+rVV10", "starting_structure": "a calculated one, made by putting other elements into a structure from the Materials Project or the Crystallography Open Database and relaxing it with the learned potential PET-OMat"}, "ground_state": {"method": "r²SCAN+rVV10", "program": "our DFT code", "energy_above_hull_meV_per_atom": 24, "magnetic_order": "none"}, "notes_on_the_results": {"notes": ["VASP then ran HSE06 on two of the defect's structures and on the perfect cell, with the atoms held. Those are the states that were stable in r²SCAN or might become so, and the hybrid hasn't tested any other charge. The valence-band top is the perfect cell's highest level, moved by r²SCAN's step from its k-point to the true top, and the gap of 0.9 eV is HSE06's by our DFT code.", "As the Fermi level rises through the gap, the defect's charge goes from +1 to 0. (+1/0) is shallow: no deeper state of its electron was found, and a hydrogen-like model with a calculated band mass of 0.095 free-electron masses binds it by roughly 0.011 eV. No negative state was found to be stable in the gap.", "Counting from the valence-band top, the study from r²SCAN+rVV10's energies, in the same gap, has (+1/0) shallow, about 0.011 eV from the conduction-band bottom by a hydrogen-like model.", "At a charge of +1, it has 4 Ga at 2.54 Å, where As had 4 Ga at 2.43 Å.", "At a charge of −1 the extra electrons spread widely from each of the search's usual starting structures that settled in PBEsol, whose conduction band lies too low. So three distorted starting structures were relaxed again at a k-point where that band lies 0.75 eV higher. The lowest structure that kept those electrons localised was relaxed in r²SCAN+rVV10 at the usual k-point, and kept them there too."]}, "run_times": {"this_property": ["Our DFT code, r²SCAN single point, 2 runs (6 atoms): 11 s (256 k-points) and 16 s (64 k-points) on 4 vCPUs.", "Our DFT code, r²SCAN single point with band energies, 4 runs (6 atoms): from 9 s (243 k-points, bands at 3 k-points) to 15 s (243 k-points, bands at 87 k-points) on 4 vCPUs, summing to 43 s.", "Our DFT code, HSE06 single point, 2 runs (6 atoms, 147 k-points): 32 to 40 s each on 16 vCPUs (AMD EPYC).", "Our DFT code, r²SCAN DFPT permittivity and Born charges with their ground state (6 atoms, 64 k-points): 4.3 min on 4 vCPUs (AMD EPYC).", "Our DFT code, r²SCAN DFPT Γ-point phonons with their ground state (6 atoms, 64 k-points): 12 min on 4 vCPUs (AMD EPYC).", "pydefect, finite-size charge corrections, 13 runs: 2 to 3 s each on 4 vCPUs (AMD EPYC), summing to 34 s.", "Its runs, timed or not, include those on the perfect crystal, and the semilocal search for the defect's structures."]}}